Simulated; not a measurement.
{"formula": "SrV2(P2O7)2", "space_group": "P-1", "property": "orbital make-up of the electronic states", "method": {"name": "r²SCAN+U (U = 1 eV on V), with Löwdin's projections of the states", "program": "our DFT code", "known_error": "In our tests on eleven compounds of Cr to Ni, VASP's U, which acts on other orbitals than our DFT code's, gave the d states 1 to 9 points more of the valence edge, in one made the lowest empty state another band's, and moved the d states' centre up by up to 0.4 eV and the anion's p down by up to 0.6 in the five where those were compared, while another choice of orbitals often changes a share by 10 to 60% of itself."}, "notes": ["Our DFT code projects the states on free atoms' orbitals, made orthogonal by Löwdin's method, and our own script averages over energy, so counts and shares are approximate.", "A shell's centre is the mean energy of the middle 80% of its filled states, over all its element's atoms, and its marks are the means around their 10% and 90% points. Its count includes its share of the bonds, so a formally empty shell has one too.", "Energies are from the valence-band top, and states are counted down to −12 eV. A shell may have gaps between its marks, so its centre is a mean and needn't be a level. Weight in a distant band can pull a mark far out, and the centre too.", "The U lowers the filled states of the shell that it acts on and raises the empty ones, so these figures depend on its size.", "The shares of the highest filled and the lowest empty state are means over any states that are degenerate with them. Those within 0.3 eV can differ, since a flatter band nearby can outweigh that state.", "The rest of the states lies in shells that aren't named, such as most elements' outer s, or in no orbital, as between the atoms. Most metals' empty p shells aren't projected on, so their neighbours' counts and shares take in part of that weight.", "The empty d shell of Sr is projected on for the shares, and not for the counts.", "The d shell of Sr is wide enough to take in part of the neighbours' states, so its weight in the filled states can be too high.", "The remaining notes are on the crystal's structure and ground state.", "In our tests on oxides, the gap in r²SCAN with a U missed measured ones by 0.5 eV on average, and was about as often too wide as too narrow.", "r²SCAN+U can choose the wrong magnetic order, or give one to a crystal that really has none."], "caution": "Some of these results are doubtful; see the notes after them.", "values": {"filled_shells": {"V 3d": {"electrons_per_atom": 3.0, "centre_eV": -2.36, "lower_mark_eV": -7.1, "upper_mark_eV": -0.1}, "P 3p": {"electrons_per_atom": 1.1, "centre_eV": -7.08, "lower_mark_eV": -10.4, "upper_mark_eV": -4.1}, "O 2p": {"electrons_per_atom": 5.0, "centre_eV": -4.69, "lower_mark_eV": -8.3, "upper_mark_eV": -2.4}}, "shares_within_0.3_eV_of_the_valence_band_top_percent": {"V 3d": 75, "O 2p": 22, "P 3p": 1, "the rest": 2}, "shares_within_0.3_eV_of_the_conduction_band_bottom_percent": {"V 3d": 85, "O 2p": 11, "P 3p": 2, "the rest": 2}, "shares_of_the_highest_filled_state_percent": {"V 3d": 70, "O 2p": 28, "P 3p": 1, "the rest": 2}, "shares_of_the_lowest_empty_state_percent": {"V 3d": 86, "O 2p": 10, "P 3p": 2, "the rest": 2}, "other_spins_edge_below_the_valence_band_top_eV": 1.96, "other_spins_edge_above_the_conduction_band_bottom_eV": 1.25, "top_and_bottom_have_opposite_spins": false}, "structure": {"cell": {"a": 4.815, "b": 7.142, "c": 7.881, "alpha": 89.69, "beta": 87.43, "gamma": 73.28}, "sites": [["Sr", "1a", 0, 0, 0], ["V", "1b", 0, 0, 0.5], ["V", "1e", 0.5, 0.5, 0], ["P", "2i", 0.0285, 0.3839, 0.2471], ["P", "2i", 0.3819, 0.2266, 0.7038], ["O", "2i", 0.085, 0.2011, 0.3506], ["O", "2i", 0.12, 0.6481, 0.9153], ["O", "2i", 0.1771, 0.0979, 0.7096], ["O", "2i", 0.1975, 0.4433, 0.6506], ["O", "2i", 0.3012, 0.4424, 0.2073], ["O", "2i", 0.3827, 0.8276, 0.4335], ["O", "2i", 0.4885, 0.2371, 0.884]], "relaxed_in": "r²SCAN+U (U = 1 eV on V)", "starting_structure": "a calculated one from the Materials Project"}, "ground_state": {"method": "r²SCAN+U", "program": "our DFT code", "energy_above_hull_meV_per_atom": 0, "magnetic_order": "ferromagnetic", "kind_of_order_is_decided_in_this_method": false}, "notes_on_the_results": {"notes": ["What a shell has below the lowest energy that is counted, as in the 2s bands of N, O and F, is left out, so its count can be short. That limit may run through a band here, so the marks and centres of P 3p may depend on it.", "The remaining notes are on the crystal's structure and ground state.", "The magnetic order is undecided, since the lowest states are too close to rank with confidence.", "The gap depends on the order: in r²SCAN+U and on the same k-points, another state, with opposed spins and no net moment, has a gap that is 0.07 eV wider.", "The electrons with a U may settle in several states, and this is the lowest that a search found in this cell."]}, "run_times": {"this_property": ["Our DFT code, r²SCAN+U single point with density of states, 2 runs (21 atoms, 96 k-points, 672-point k-mesh for the density of states, spin-polarised): 86 s to 1.8 min each on 16 vCPUs (AMD EPYC).", "Of these, the runs added for the analysis of the shells used 29 vCPU-minutes.", "Of these, the runs added for the analysis of the band edges used 23 vCPU-minutes."]}}